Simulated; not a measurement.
{"formula": "Ba2SmInSe5", "space_group": "Cmc2_1", "property": "relaxed structure and ground state", "method": {"name": "AM05", "program": "VASP 6.6.1", "in_general": "The crystal is relaxed with density functional theory in VASP, a plane-wave PAW code, using AM05, a GGA functional, with spin. DFT starts from a learned potential's guess (PET-MAD or PET-OMat) where that lies near the starting structure, and from the starting structure too where the guess goes far. A few collinear magnetic orders are tried wherever a moment survives, and the relaxation keeps the starting symmetry unless such an order lowers it. All this is at 0 K, for perfectly ordered crystals, without zero-point energy, spin–orbit coupling, a Hubbard U or long-range dispersion forces. VASP gives the energies, forces and stresses, and our own optimiser moves the atoms and the cell, with the stress corrected for the finite cutoff.", "caveats": ["Sm's empty 4f level may really lie below the conduction band, and narrow the gap.", "Holding 4f in the core can leave false steps in formation energy against La and Lu, which keep it in the valence. We haven't measured them in AM05. A frozen 4f shell overstates the lanthanides' contraction. In our r²SCAN tests against measured cells, insulators' volumes were typically 2% too large with Pr or Nd and 1 to 2% too small with Dy to Tm, against 0.5% too large with Y, La or Lu.", "Our PAW files hold the 4f electrons of Sm in the core, as those of a trivalent ion, so its 4f moments and levels are left out unless a method treats that shell by name."]}, "notes": ["Sm is calculated as trivalent, with its 4f electrons held in the core, so their moment and levels are left out."], "values": {"volume_Å3_per_atom": 29.9, "density_g_per_cm3": 5.77, "formation_energy_eV_per_atom": -1.624, "band_gap_eV": 1.12, "least_direct_gap_eV": 1.12, "magnetic_order_without_4f_moments": "none"}, "structure": {"cell": {"a": 4.284, "b": 18.955, "c": 13.256}, "sites": [["Ba", "4a", 0, 0.1174, 0], ["Ba", "4a", 0, 0.1299, 0.367], ["Sm", "4a", 0, 0.2109, 0.6641], ["In", "4a", 0, 0.4459, 0.2436], ["Se", "4a", 0, 0.0489, 0.6294], ["Se", "4a", 0, 0.2911, 0.0205], ["Se", "4a", 0, 0.3133, 0.316], ["Se", "4a", 0, 0.3577, 0.6809], ["Se", "4a", 0, 0.4959, 0.9155]], "relaxed_in": "AM05", "starting_structure": "a measured one from the Crystallography Open Database", "before_relaxation": {"space_group": "Cmc2_1", "cell": {"a": 4.287, "b": 18.805, "c": 13.25}, "sites": [["Ba", "4a", 0, 0.1162, 0], ["Ba", "4a", 0, 0.1312, 0.3675], ["Sm", "4a", 0, 0.2108, 0.6642], ["In", "4a", 0, 0.4486, 0.2447], ["Se", "4a", 0, 0.0481, 0.6324], ["Se", "4a", 0, 0.291, 0.0208], ["Se", "4a", 0, 0.3143, 0.3153], ["Se", "4a", 0, 0.3588, 0.6814], ["Se", "4a", 0, 0.4948, 0.9163]]}}, "measured": ["Measured at 153 K: a = 4.287 Å, b = 18.805 Å and c = 13.250 Å (Yin et al., Inorganic Chemistry, 2012; COD 4329520). The relaxed volume is 0.8% larger. In the measured cell, the relaxed fractional coordinates put every atom within 0.06 Å of its measured place."], "notes_on_the_results": {"notes": ["Relaxed Ba₂SmInSe₅: space group Cmc2_1, 18 atoms in the primitive cell, 29.90 Å³ per atom, 5.77 g/cm³", "Neighbours: Ba1 and Ba2 have 8 Se at 3.25 to 3.80 Å. Sm has 6 Se at 2.79 to 3.10 Å [SmSe₆ octahedron, uneven bonds, angles 84 to 97°]. In has 4 Se (1 at 2.53, 2 at 2.62 and 1 at 2.69 Å) [InSe₄, with angles of 95, 104, 109 and 120°]. Se1 has 2 In at 2.62 Å (109° apart), 1 Sm at 3.10 Å and 2 Ba at 3.59 and 3.80 Å. Se2 has 2 Sm at 2.87 Å (97° apart) and 3 Ba (1 at 3.30 and 2 at 3.31 Å). Se3 has 1 In at 2.69 Å, 2 Sm at 2.98 Å and 3 Ba (2 at 3.50 and 1 at 3.54 Å). Se4 has 1 Sm at 2.79 Å and 4 Ba (2 at 3.25 and 2 at 3.28 Å). Se5 has 1 In at 2.53 Å and 4 Ba (2 at 3.27 and 2 at 3.34 Å). The shortest Sm–In distance is 3.81 Å.", "Formation energy: −1.624 eV per atom, from bcc Ba (space group Im-3m), rhombohedral Sm (space group R-3m), tetragonal In (space group I4/mmm) and trigonal Se (space group P3_121).", "Holding 4f in the core can leave false steps in formation energy against La and Lu, which keep it in the valence. We haven't measured them in AM05. A frozen 4f shell overstates the lanthanides' contraction. In our r²SCAN tests against measured cells, insulators' volumes were typically 2% too large with Pr or Nd and 1 to 2% too small with Dy to Tm, against 0.5% too large with Y, La or Lu. Sm's empty 4f level may really lie below the conduction band, and narrow the gap.", "Magnetism: no moments survive from a start with parallel spins. Sm's 4f moment is left out, since its 4f electrons are held in the core.", "Band gap (AM05): 1.12 eV, direct, at Γ."]}, "run_times": {"this_calculation": ["The learned potential PET-OMat, first guess at the structure, which DFT may not use (18 atoms): 9 s on 4 vCPUs (AMD EPYC).", "VASP, AM05 single point, 2 runs (18 atoms): 3.1 min (81 k-points) and 3.6 min (10 k-points, spin-polarised, light settings) on 32 vCPUs (AMD EPYC).", "The learned potential PET-OMat, finite-difference Hessian to precondition DFT's relaxation (18 atoms): 13 s on 4 vCPUs (AMD EPYC).", "VASP, AM05 relaxation (18 atoms, 10 k-points, 3 steps): 3.0 min on 32 vCPUs (AMD EPYC).", "VASP, AM05 single point with band energies (18 atoms, 20 k-points, bands at 60 k-points): 4.8 min on 32 vCPUs (AMD EPYC).", "Together these used 7.8 vCPU-hours."]}}